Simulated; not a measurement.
{"formula": "Mg2TeS4", "space_group": "Fdd2", "property": "refractive index and optical absorption", "method": {"name": "r²SCAN by independent particles, moved to HSE06's gap, without excitons, local fields, phonons or spin–orbit coupling", "program": "dft", "known_error": "In our tests on 54 crystals with direct gaps over 1.2 eV, it missed the refractive index measured below the gap by 3% on average, while Abbe numbers were about a quarter too high, and absorption near the edge was often only half the measured."}, "notes": ["Local fields, which are strong in a molecule or a molecular ion, would lower the index most along its bonds, and can halve the birefringence. If p, d or f levels of Te form a band edge, spin–orbit coupling mixes them, which can shrink the spread between polarisations.", "The onsets share the error of HSE06's gap. In our tests on 150 semiconductors to which it gave 1 to 4 eV, HSE06 missed the measured gap by 0.3 eV on average, and was up to about 1 eV too narrow in ionic ones.", "Coordinates of k are in the reciprocal axes of the conventional cell.", "The remaining notes are on the crystal's structure and ground state.", "The gap in r²SCAN is typically 20 to 30% too narrow, by our tests.", "With spin–orbit coupling a gap in r²SCAN is usually too narrow, so it needn't be nearer the real one than the gap without."], "caution": "Some of these results are doubtful; see the notes after them.", "structure": {"cell": {"a": 12.278, "b": 13.174, "c": 7.473}, "sites": [["Mg", "16b", 0.026, 0.245, 0], ["Te", "8a", 0, 0, 0.2184], ["S", "16b", 0.1126, 0.3324, 0.2686], ["S", "16b", 0.122, 0.3379, 0.7459]], "relaxed_in": "r²SCAN", "starting_structure": "a calculated one from the Alexandria database"}, "values": {"refractive_index_at_long_wavelengths": 3.04, "electronic_permittivity": 9.22, "refractive_index_at_589_nm": 4.16, "refractive_index_at_589_nm_by_polarisation": {"along a": 4.46, "along b": 4.62, "along c": 3.33}, "birefringence_at_long_wavelengths": 0.403, "birefringence_at_589_nm": 1.293, "abbe_number": null, "onset_of_direct_absorption_at_1_per_μm_eV": 1.96, "onset_above_band_gap_eV": 0.28, "onset_of_direct_absorption_at_10_per_μm_eV": 2.16, "direct_absorption_at_589_nm_per_μm": 6.6, "efficiency_of_an_ideal_solar_cell_0.5_μm_thick_by_direct_absorption_percent": 19.4}, "ground_state": {"method": "r²SCAN", "program": "dft", "energy_above_hull_meV_per_atom": 92, "magnetic_order": "none"}, "notes_on_the_results": {"notes": ["Every transition is moved up by 0.33 eV, which makes the least direct gap 1.96 eV, as in HSE06. The band gap in HSE06 is 1.69 eV, and without phonons nothing is absorbed between the two.", "The transition across r²SCAN's least direct gap, at a point near k = (0, 0.67, 0), is allowed: its Kane energy 2|p|²/m is 1.83 eV, as a mean over polarisations (0.00 along a, 5.3 along b and 0.20 along c).", "Some polarisation reaches 1 per μm at 1.96 eV, and at 2.14 eV all of them do, a spread of 0.17 eV. By axis, it is first reached at 2.14 eV along a, 1.96 eV along b and 2.06 eV along c.", "Up to 9 eV, the mean ε₂, smoothed by 0.1 eV, has peaks of 13 at 3.8 eV and 7.5 at 7.9 eV.", "Light of 589 nm lies above the direct gap, so the index there is the real part of a complex one, which we haven't tested and which can change fast with the wavelength. The mean index doesn't rise from 656 nm to 486, where it is 3.72 and 3.71, so it has no Abbe number.", "Sunlight (AM1.5G) offers 22.9 mA/cm² above the band gap of 1.69 eV, of which a film 500 nm thick on a mirror, with no reflection at its front, absorbs 15.3 by direct transitions. With only the radiative loss of a perfect absorber with that gap, a film's efficiency would be 19.4%.", "Spin–orbit coupling, which is left out, narrows the least direct gap by 0.24 eV, and may move the onsets by as much. The absorption at 589 nm could then be much stronger."]}, "run_times": {"this_property": ["HSE06 single point with band energies (14 atoms, 45 k-points, bands at 6 k-points): 25 s on 16 vCPUs (AMD EPYC).", "r²SCAN single point with independent-particle optics (14 atoms, 63 k-points, 118 bands, k·p interpolation between the k-points): 49 s on 4 vCPUs (AMD EPYC).", "r²SCAN single point with independent-particle optics (14 atoms, 63 k-points, 1 k-point for the optics, 24 empty bands): 24 s on 4 vCPUs (AMD EPYC).", "Together these used 12 vCPU-minutes."]}}